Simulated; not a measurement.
{"formula": "Mg3P2", "space_group": "P-3m1", "property": "relaxed structure and formation energy", "method": {"name": "r²SCAN", "program": "dft", "known_error": "On compounds other than oxides and halides in our tests, it missed measured formation enthalpies by 0.06 eV per atom and volumes by 1.6% on average. Its competing phases and elements may have used any of our builds. Put on one zero, their energies agreed within 0.13 meV per atom in nine of ten, but about one magnetic run in fifty ended in another state."}, "notes": ["A learned potential took the relaxation's first steps, and DFT finished it. No distortion of lower symmetry was looked for, except any that an order of spins or orbitals brings, so the crystal may be unstable against one.", "The hull is built from a list of measured and predicted phases of these elements, in the same method. Most of those were relaxed by a learned potential and then loosely by DFT, which in a few left the potential's cell as it was.", "A label such as Mg1 counts that element's sites, in the structure's order.", "The formation energy is relative to hcp Mg and black P (measured enthalpies usually start from red P or else from white P, which lies higher).", "The gap in r²SCAN is typically 20 to 30% too narrow, by our tests."], "values": {"formation_energy_eV_per_atom": -0.786, "energy_above_hull_meV_per_atom": 38, "cohesive_energy_eV_per_atom": 3.17, "band_gap_eV": 1.64, "gap_is_direct": false, "least_direct_gap_eV": 2.54, "density_g_per_cm3": 2.3, "volume_Å3_per_atom": 19.44, "magnetic_order": "none", "dimensions_of_bonding": 3, "is_polar": false, "nearest_neighbours_Å": {"Mg–P": 2.52}, "neighbours": {"Mg1": "6 P at 2.84 Å [MgP₆ octahedron, angles 87 to 93°]", "Mg2": "4 P (3 at 2.52 and 1 at 2.68 Å) [MgP₄ tetrahedron]", "P": "7 Mg (3 at 2.52, 1 at 2.68 and 3 at 2.84 Å)"}, "shortest_distances_of_other_pairs_Å": {"Mg–Mg": 3.05}, "lowest_mixture_of_other_formulas": [{"formula": "Mg5P4", "space_group": "Pnma", "share_of_atoms": 0.9, "formation_energy_eV_per_atom": -0.68, "structure_is_by_analogy": true}, {"formula": "Mg", "share_of_atoms": 0.1}], "energy_above_that_mixture_meV_per_atom": -174}, "measured": ["Measured on Mg3P2 (Ia-3): band gap 1.6 eV (approximate value).", "Measured on Mg3P2 (Ia-3): density 2.05 g/cm³.", "Measured on Mg3P2 (Ia-3): density 2.055 g/cm³.", "Measured on Mg3P2 (anti-Mn2O3 type, Ia-3): density 2.06 g/cm³ (298 K).", "Measured on Mg3P2 (Ia-3): formation enthalpy -464 kJ/mol (298 K).", "Measured on Mg3P2 (Ia-3): formation enthalpy -464.6 kJ/mol (298 K, relative to white phosphorus).", "Measured on Mg3P2 (Ia-3): formation enthalpy -464.42 kJ/mol (298 K).", "Measured on Mg3P2 (Pn-3m): volume 20.75 Å³/atom (diffraction)."], "structure": {"cell": {"a": 4.143, "c": 6.539}, "sites": [["Mg", "1a", 0, 0, 0], ["Mg", "2d", "1/3", "2/3", 0.3554], ["P", "2d", "1/3", "2/3", 0.7645]], "relaxed_in": "r²SCAN", "before_relaxation": {"source": "a calculated one from the Open Quantum Materials Database", "space_group": "P-3m1", "cell": {"a": 4.155, "c": 6.542}, "sites": [["Mg", "1a", 0, 0, 0], ["Mg", "2d", "1/3", "2/3", 0.3555], ["P", "2d", "1/3", "2/3", 0.7662]]}}, "notes_on_the_results": {"notes": ["Through its 6 P, Mg1 shares edges with 12 Mg, and corners with 12 Mg (Mg–P–Mg 123 to 165°). Through its 4 P, Mg2 shares edges with 6 Mg, and corners with 12 Mg (Mg–P–Mg 111 to 165°).", "The crystal lies 38 meV per atom above another structure of this formula, a measured one (COD 1011360) in space group Ia-3. That structure has a formation energy of −0.824 eV per atom and 21.7 Å³ per atom, and is listed with 40 atoms in its primitive cell. On its own mesh of k-points, that structure's gap is 2.0 eV in r²SCAN.", "The relaxed crystal is itself among the listed phases, one built by analogy with a form of Mg₃Sb₂.", "No moments survive from a start with parallel spins.", "The band gap is indirect, from Γ to K. The least direct gap lies at Γ."]}, "run_times": {"relaxation_and_ground_state": ["The learned potential PET-MAD, first guess at the structure, which DFT may not use (5 atoms): 12 s on 4 vCPUs (AMD EPYC).", "r²SCAN single point, 2 runs (5 atoms): 3 s (450 k-points) and 4 s (144 k-points, spin-polarised) on 4 vCPUs (AMD EPYC).", "r²SCAN relaxation (5 atoms, 144 k-points, 5 steps): 4 s on 4 vCPUs (AMD EPYC).", "r²SCAN single point with band energies, 2 runs (5 atoms, 144 k-points): 3 s (bands at 16 k-points) and 5 s (bands at 104 k-points) on 4 vCPUs (AMD EPYC).", "Together these used 2.1 vCPU-minutes."]}}